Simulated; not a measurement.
{"property": "capture of carriers at a defect's level", "host": "α-Al₂O₃", "formula": "Al2O3", "space_group": "R-3c", "defect": "a vacancy of Al next to an interstitial H", "symbol": "v_Al–H_i", "level": "(+1/0)", "series": ["Capture at the levels of v_Al–H_i in α-Al₂O₃", "Capture at the (+1/0) level of v_Al in α-Al₂O₃, alone and with a neighbouring defect", "Capture at the (+1/0) level of H_i in α-Al₂O₃, alone and with a neighbouring defect"], "method": "Every value is calculated by DFT, and not measured, in our plane-wave PAW DFT code. Each is under its method's name: the screened hybrid HSE06; DD-r²SCAN, which is r²SCAN with a share of 1/ε∞ = 0.322 of unscreened exact exchange; the middle-range hybrid HISS; or plain r²SCAN, whose gap is too narrow. The cell has 190 sites, on r²SCAN's lattice, with one mean-value k-point and smooth cutoffs centred on 510 eV (HSE06 and HISS) and 540 eV (DD-r²SCAN and r²SCAN). Each charge's start came from a search of many sites, shapes and spins in r²SCAN and HSE06, on an earlier build. HSE06 relaxed those starts. To find two states that a downhill path joins, one charge's structure is then given the other charge and relaxed. Each method relaxed both states at those spins, and followed each along the line through the minima, with closed shells kept unpolarised. Lower electronic states were searched for at both minima's structures, and not at the other points. The points take a looser SCF tolerance than the default, which moved a test's energy by under 0.2 meV. Where the carrier leaves its orbital on the defect, the difference of the two curves is extended as a straight line. Levels have Kumagai and Oba's correction (Phys. Rev. B 89, 195205), and count from that method's own band edges. The ions beyond the cell are added, as a second vibration that a point charge displaces, to the relaxation energies, Huang–Rhys factors, light, barriers and cross-sections. Cross-sections follow Alkauskas, Yan and Van de Walle (Phys. Rev. B 90, 075202), on each method's anharmonic curves. All take HSE06's electron–phonon coupling with the bands within 26 meV of the edge, uncorrected for the cell's charge, and a point charge's Sommerfeld factor at HSE06's harmonic mean mass. That analysis is by our own code. There is no spin–orbit coupling, dispersion term, vibrational entropy or narrowing of the gap by vibrations.", "lab_check": {"result": "This kind missed most of the marks that were set before it was compared with measurements. Only its levels passed. The figures are HSE06's, mostly for Si, Ge and GaN, and no gate oxide or silicon nitride was checked.", "levels": "Passed in HSE06 and DD-r²SCAN, and missed in the other two. 55 of 57 were found, and missed by 0.13 eV on average (10% of the gap), and by up to 0.67. DD-r²SCAN's missed by 0.13, HISS's by 0.18 and r²SCAN's by 0.28. Differences within a host missed by 0.14 eV, which is 90% of their mean size, though those over 0.2 eV had the right sign in 93% of pairs. The only three in oxides (Ga₂O₃ and ZnO) were all about 0.4 eV too shallow (34 to 71% of their depth). HSE06's gaps of GaN and AlN are 8% too narrow, and the other hybrids' 5 to 16% too wide. Oxides' gaps may be further off.", "relaxation_energies": "Missed. 20 were too large by 0.17 eV on average (53% of the measured mean), as an offset and not a factor, and the other hybrids' were larger still. In GaN about 0.07 eV of that comes from how the measured ones are defined. Changes within a host were good to 28%, and those over 0.1 eV had the right sign in 96% of pairs. Ten phonon energies were 37% too low, largely as they leave out the ions beyond the cell.", "light": "Missed. All 16 energies were too low, by 0.45 eV on average (17%; DD-r²SCAN's missed by 12% and HISS's by 11%) and by up to 1.3 in ZnO, though changes over 0.2 eV within a host all had the right sign. Ten widths in GaN were within 11% on average, but their order was unreliable.", "cross_sections": "Missed badly. 30 of 44 got a value. The 16 that release under three times their relaxation energy were off by a median factor of 10, and by up to 10⁵. The other 14 were off by a median factor of about 6,000, and by up to 10¹⁰ or more, nearly all too low, as were all 7 at attractive centres.", "barriers": "Missed. The cross-sections' own had a value for only 11, which missed by 0.02 eV on average, or as much as their size. Of the 16 classical barriers on the curves, 8 were under 0.1 eV, and the rest were 0.12 to 2.3 eV. So a high barrier or a small cross-section here doesn't show that the real capture is slow."}, "known_error": "A random sample, of 69 levels of 25 defects, was repeated in HSE06 in a cell about twice as large, at one k-point. In gaps over 2 eV the levels moved by 0.3% of the gap on average, the relaxation energies by 1.5% of their mean and the barriers by 5% of theirs. In narrower gaps those were 1.3%, 7% and 27%, the last mostly in a few cases. Cross-sections typically moved under twofold, but at worst by over 10⁵ (in Ge). By the later, fuller set of those repeats, about one in nine distances between the minima, and one in seven Huang–Rhys factors, moved by 10% or more. Searching 26 crossings in all coordinates changed their barriers by about 20% of their mean, and lowered 5 by over 0.1 eV. In a small cell, VASP's HSE06 repeated 172 sums of the two relaxation energies to 0.3% of their mean in the wider gaps, and to 0.5% in the narrower. In one more it ended in another electronic state, and was 55% higher. A barrier that rests on an extended curve is rough. Searching 61 defects again, with three times the random moves, found a lower state at 7 of their 183 stable charges (4%).", "definitions": "Q is the mass-weighted distance along the straight line from the higher charge's minimum (x = 0) to the lower's (x = 1). A charge's relaxation energy is its energy at the other's structure above its own minimum. Its phonon energy is from the cell's curvature along Q about that minimum, and its Huang–Rhys factor counts the phonons in its relaxation. A barrier on the curves is the least classical energy at which the two states meet, with the carrier at its band's edge. Tunnelling or a crossing off the line can make a real activation energy far lower, and a repulsive centre's field adds to it. Marcus's is (released − λ)²/4λ, for the mean relaxation energy λ, where the two are within twofold. A capture is inverted if it releases more than the final charge's relaxation energy. Light's energies are vertical ones, between the level and that band's edge. They're given where they lie in the gap and both charges keep the carrier on the defect, and don't show that it glows. A width is at half height, for a Gaussian. It takes one vibration along the line for all those in the cell, and so is narrower than they would give wherever soft and stiff ones both take part. A cross-section is for direct capture by many phonons alone, into one final structure, and is the coefficient over √(3kT/m), with the density-of-states mass. It leaves out capture through excited or hydrogen-like states, other vibrations, Auger capture and light, so a real one can be far larger. The carrier is taken to be in its band, though many oxides trap holes by themselves. A host's atom between the sites, with an empty site beside it, has sometimes just swung aside by about 1 Å, with its bonds whole. A small v is a vacancy.", "notes_with_values_in_HSE06_unless_they_name_another_method": ["Some of these results are doubtful; see the notes after them."], "band_gap_eV": {"HSE06": 8.11, "DD-r²SCAN": 10.15, "HISS": 9.45, "r²SCAN": 7.15}, "level_above_valence_band_eV": {"HSE06": 1.11, "DD-r²SCAN": 1.8, "HISS": 1.62, "r²SCAN": -0.08}, "distance_between_the_minima_u½Å": {"HSE06": 4.82, "DD-r²SCAN": 4.85, "HISS": 4.88, "r²SCAN": 4.92}, "longest_move_of_an_atom_Å": {"HSE06": 0.85, "DD-r²SCAN": 0.87, "HISS": 0.87, "r²SCAN": 0.87}, "part_of_each_relaxation_energy_from_ions_beyond_the_cell_eV": 0.39, "states": [{"charge": 1, "net_spin_μB": 1, "structure_in_HSE06": "One H lies between the sites, with 1 O at 0.97 Å. A 6-fold site of Al is empty, 1.11 Å from the H. Of the host's other atoms, these have drawn together: O–O from 2.73 to 1.48 Å. Of the host's other atoms, these have drawn apart: Al–O from 1.97 to 2.94 Å.", "relaxation_is_a_rough_one_from_an_extended_curve_in": "r²SCAN", "relaxation_energy_eV": {"HSE06": 1.24, "DD-r²SCAN": 1.25, "HISS": 1.61, "r²SCAN": 5.27}, "phonon_energy_meV": {"HSE06": 108, "DD-r²SCAN": 111, "HISS": 122, "r²SCAN": 84}, "Huang_Rhys_factor": {"HSE06": 11.0, "DD-r²SCAN": 11.0, "HISS": 14.0, "r²SCAN": 61.0}}, {"charge": 0, "net_spin_μB": 2, "structure_in_HSE06": "One H lies between the sites, with 1 O at 0.98 Å. A 6-fold site of Al is empty, 1.09 Å from the H.", "relaxation_energy_eV": {"HSE06": 5.0, "DD-r²SCAN": 5.73, "HISS": 5.81, "r²SCAN": 4.4}, "phonon_energy_meV": {"HSE06": 51, "DD-r²SCAN": 55, "HISS": 55, "r²SCAN": 52}, "Huang_Rhys_factor": {"HSE06": 94.0, "DD-r²SCAN": 100.0, "HISS": 100.0, "r²SCAN": 81.0}}], "electron_capture": {"reaction": "v_Al–H_i(+1) + e⁻ → v_Al–H_i(0)", "centre": "attractive", "energy_released_eV": {"HSE06": 7.0, "DD-r²SCAN": 8.35, "HISS": 7.82, "r²SCAN": 7.23}, "barrier_rests_on_an_extended_curve_in": "HSE06, DD-r²SCAN, HISS and r²SCAN", "barrier_on_the_curves_eV": {"HSE06": "0.4 to 0.6, by where the extension begins", "DD-r²SCAN": "0.6 to 1.0, by where the extension begins", "HISS": "0.4 to 0.6, by where the extension begins"}, "Marcus's_barrier_eV": {"r²SCAN": 0.3}, "emitted_light_eV": {"HSE06": 2.0, "DD-r²SCAN": 2.62, "HISS": 2.02, "r²SCAN": 2.83}, "its_width_at_0_K_eV": {"HSE06": 1.27, "DD-r²SCAN": 1.38, "HISS": 1.32, "r²SCAN": 1.26}, "absorbed_light_that_frees_the_carrier_eV": {"DD-r²SCAN": 9.6, "HISS": 9.44}, "doubts_on_the_cross_section": "In r²SCAN the curves cross close to the minimum at which the coupling was taken, where a coupling that is linear in the move vanishes, so the cross-section may be off tenfold or more, mostly by being too small. An attractive centre often captures much faster through its hydrogen-like states.", "direct_multiphonon_cross_section_at_300_K_cm²": {"r²SCAN": 5.9e-18}, "in_HSE06": {"coupling_eV_per_u½Å": 0.41, "coupling_taken_at": "v_Al–H_i(+1)", "Sommerfeld_factor_at_300_K": 10.0}}, "hole_capture": {"reaction": "v_Al–H_i(0) + h⁺ → v_Al–H_i(+1)", "centre": "neutral", "energy_released_eV": {"HSE06": 1.11, "DD-r²SCAN": 1.8, "HISS": 1.62, "r²SCAN": -0.08}, "barrier_rests_on_an_extended_curve_in": "HISS and r²SCAN", "barrier_on_the_curves_eV": {"HSE06": 0.01, "DD-r²SCAN": "not found, as the level stops moving", "r²SCAN": "0.6 to 1.3, by where the extension begins"}, "Marcus's_barrier_eV": {"r²SCAN": 1.25}, "emitted_light_eV": {"DD-r²SCAN": 0.55}, "absorbed_light_that_frees_the_carrier_eV": {"HSE06": 6.12, "DD-r²SCAN": 7.53, "HISS": 7.43, "r²SCAN": 4.32}, "doubts_on_the_cross_section": "A value over 2.0e-14 cm² passes what s-wave scattering allows at 300 K, so it only shows that the capture is very fast.", "direct_multiphonon_cross_section_at_300_K_cm²": {"HSE06": 3.7e-14, "HISS": "under 1e-24"}, "in_HSE06": {"coupling_eV_per_u½Å": 0.018, "coupling_taken_at": "v_Al–H_i(+1)", "Sommerfeld_factor_at_300_K": 1.0, "coefficient_at_300_K_cm³_per_s": 3e-07, "cross_section_cm²": {"150 K": 5.7e-14, "450 K": 2.7e-14}, "its_activation_energy_near_300_K_eV": -0.02}}, "agreement_between_methods": {"the_level_lies": {"in the gap's lower half": "HSE06, DD-r²SCAN and HISS", "outside the gap": "r²SCAN"}, "the_electron's_capture_is": {"inverted": "HSE06, DD-r²SCAN, HISS and r²SCAN"}, "the_hole's_capture_is": {"not inverted": "HSE06 and r²SCAN", "inverted": "DD-r²SCAN and HISS"}, "range_of_λ_among_the_hybrids_as_percent_of_its_mean": 17}, "atoms_in_HSE06": {"orbital_that_takes_the_carrier": "By Löwdin's projections at x = 0.5 and one k-point, which can make like atoms differ, it has 79% on O3 (mostly p), 6% on O2 (mostly p) and 5% on O7 (mostly p), and 1% on the half of the atoms that is furthest from the defect.", "bonds_and_near_distances_that_change_most_Å_from_+1_to_0": ["O2–O3 1.478 → 2.943", "Al5–O2 2.936 → 1.901", "O2–O4 3.378 → 3.957", "O3–Al2 2.327 → 2.002", "O2–O1 2.599 → 2.917", "O3–O5 3.895 → 4.199", "Al4–O2 2.023 → 1.792", "Al3–O2 2.103 → 1.874", "Al5–O8 1.766 → 1.885"], "shortest_distances_between_a_vacancy's_neighbours_Å": ["O–O 1.48 → 2.94 (2.73 in the perfect crystal)", "O–O 2.64 → 2.62 (2.53 in the perfect crystal)", "O–O 2.56 → 2.78 (2.62 in the perfect crystal)", "O–O 2.62 → 2.71 (2.53 in the perfect crystal)", "O–O 2.62 → 2.78 (2.62 in the perfect crystal)", "O–O 2.81 → 2.68 (2.53 in the perfect crystal)"], "columns": "atom | place at x = 0, in Å from the defect's middle | move to x = 1, in Å | moments at x = 0 and 1, in μB | Bader charges likewise", "nearest_atoms": ["H1 | -0.39 0.06 -0.39 | 0.08 0.07 -0.03 | 0.00 0.00 | 0.64 0.64", "O1 | -1.36 0.05 -0.50 | 0.07 0.02 0.03 | 0.00 0.01 | -1.53 -1.53", "O2 | 0.77 1.38 0.17 | 0.56 -0.02 -0.64 | 0.01 0.04 | -0.83 -1.67", "O3 | -0.11 1.42 1.35 | -0.34 -0.11 0.52 | 0.00 0.74 | -0.93 -1.05", "O4 | -0.36 -1.35 1.80 | -0.03 -0.02 0.02 | 0.01 0.01 | -1.70 -1.69", "O5 | 1.21 -1.76 -0.46 | 0.01 0.02 -0.01 | 0.70 0.71 | -1.08 -1.07", "O6 | 1.96 -0.10 1.88 | -0.07 0.04 -0.03 | 0.01 0.03 | -1.69 -1.69", "Al1 | -2.03 1.35 0.79 | -0.02 -0.02 0.05 | 0.00 0.01 | 2.59 2.59", "Al2 | 0.49 -0.17 2.95 | -0.06 0.04 0.00 | 0.00 0.01 | 2.59 2.59", "Al3 | 2.70 1.24 0.99 | -0.07 -0.01 -0.12 | 0.00 0.00 | 2.59 2.59", "Al4 | 0.29 2.74 -1.25 | 0.12 -0.06 -0.01 | 0.00 0.00 | 2.58 2.58", "Al5 | 2.90 1.31 -1.86 | -0.15 0.03 0.11 | 0.00 0.00 | 2.57 2.58", "O7 | -1.05 2.67 3.82 | -0.03 0.01 0.03 | 0.00 0.10 | -1.72 -1.65", "O8 | 4.48 1.42 -2.63 | -0.06 0.01 0.02 | 0.00 0.00 | -1.73 -1.72"]}, "curves_in_HSE06": {"columns": "x | Q in u½Å | the cell's energy in eV above its own minimum, of v_Al–H_i(+1) | of v_Al–H_i(0). Brackets mark a point that the curve leaves out, as one charge's electrons are changing their state there or before it, and a dash one that wasn't obtained.", "points": ["-0.23 | -1.12 | 2.647 | –", "-0.18 | -0.89 | 1.448 | (8.063)", "-0.13 | -0.63 | 0.624 | (7.021)", "-0.10 | -0.47 | 0.310 | (6.402)", "0.00 | 0.00 | 0.000 | 4.608", "0.12 | 0.60 | 0.277 | 2.829", "0.25 | 1.21 | 0.802 | 1.728", "0.38 | 1.81 | 1.066 | 1.084", "0.50 | 2.41 | 1.097 | 0.706", "0.62 | 3.01 | 1.058 | 0.458", "0.75 | 3.62 | 0.924 | 0.257", "0.88 | 4.22 | 0.832 | 0.083", "1.00 | 4.82 | 0.840 | 0.000", "1.17 | 5.66 | 1.210 | 0.274", "1.25 | 6.02 | 1.598 | 0.636", "1.34 | 6.47 | 2.449 | 1.461", "1.43 | 6.88 | 3.681 | 2.677"]}, "host_crystal": {"primitive_cell_Å": ["-4.7596 0.0000 0.0000", "2.3798 -4.1219 0.0000", "-2.3798 1.3740 4.3321"], "supercell_matrix": [[-2, -3, -1], [0, 2, -1], [3, 0, -1]], "nearest_image_Å": 12.7, "means_over_directions_in_r²SCAN": {"optical_permittivity": 3.1, "static_permittivity": 10.1, "mean_longitudinal_optical_phonon_meV": 108}, "masses_of_one_band_and_valley_in_HSE06": {"electron": {"density_of_states": 0.38, "harmonic_mean": 0.38}, "hole": {"density_of_states": 2.1, "harmonic_mean": 0.9}}}, "notes_on_the_results": {"notes_with_values_in_HSE06_unless_they_name_another_method": ["In r²SCAN the search's lowest v_Al–H_i(+1) had a net spin of 3 μB, but that method's values here are at HSE06's spin.", "This v_Al–H_i(0) lies 0.04 eV above the lowest that was found at that charge. The level between the two charges' lowest states is at 1.07 eV from the valence band's edge.", "In the search for starts v_Al–H_i(0) had another spin within 0.1 eV, so its spin is undecided.", "At the other charge's structure v_Al–H_i(0) has a lower electronic state than the one whose values are given: by 3.39 eV in HSE06 (net spin 0 μB), 3.60 eV in DD-r²SCAN (net spin 0 μB), 4.04 eV in HISS (net spin 0 μB) and 2.71 eV in r²SCAN (net spin 0 μB).", "In HSE06, DD-r²SCAN and HISS the range of the electron's barrier includes an extension from a point at which two orbitals seem to mix, which tends to be too high.", "In HSE06 a curve has a hump between the minima, so the straight line is a poor path, and its barriers, phonon energies and cross-sections may be far off.", "In DD-r²SCAN the level stops moving along the line before it reaches the valence band. An excited state, which an extended curve may follow, or other motions could still take it there, so this doesn't show that holes are captured slowly.", "In DD-r²SCAN and r²SCAN the carrier changes its orbital on the defect between the minima. The curves keep to one orbital, so barriers beyond that change are less sure.", "In DD-r²SCAN, HISS and r²SCAN an atom moves by over 0.6 Å, so one straight vibration describes the change only roughly.", "In HISS the curves leave out one or more points at or between the minima, from where the energy or slope breaks from their trend, so barriers beyond that are less sure.", "In r²SCAN the level lies outside the gap, so one of the two charges would give up its carrier to a band."]}, "run_times": ["HSE06 relaxation and search for lower electronic states in our DFT code, 3 runs (190 atoms): 22 to 60 s each on one H100.", "HSE06 in our DFT code: both charges' relaxations, the points of both curves, and the searches for lower electronic states (190 atoms): 283 s on one H100.", "HSE06 relaxation of the perfect supercell, and band edges in the primitive cell, in our DFT code (190 atoms): 22 s on one H200.", "HSE06 electron–phonon couplings with the band edges in our DFT code (190 atoms): 80 s on one H100.", "DD-r²SCAN in our DFT code: both charges' relaxations, the points of both curves, and the searches for lower electronic states (190 atoms): 382 s on one H100.", "DD-r²SCAN relaxation of the perfect supercell, and band edges in the primitive cell, in our DFT code (190 atoms): 14 s on one H200.", "HISS in our DFT code: both charges' relaxations, the points of both curves, and the searches for lower electronic states (190 atoms): 329 s on one H100.", "HISS relaxation of the perfect supercell, and band edges in the primitive cell, in our DFT code (190 atoms): 28 s on one H200.", "r²SCAN in our DFT code: both charges' relaxations, the points of both curves, and the searches for lower electronic states (190 atoms): 1,453 s on 32 vCPUs (AMD EPYC 9755).", "r²SCAN relaxation of the perfect supercell, and band edges in the primitive cell, in our DFT code (190 atoms): 12 s on 32 vCPUs (AMD EPYC)."]}